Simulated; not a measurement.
{"formula": "RbCuMoBr6", "space_group": "C2", "property": "band gap", "method": {"name": "HSE06, without phonons or spin–orbit coupling", "program": "dft", "known_error": "In our tests on 44 magnetic insulators of 3d metals, HSE06 missed the measured gap, mostly an edge of absorption, by 0.7 eV on average, and was usually too wide."}, "notes": ["Whether the gap is direct is judged in the zone of the magnetic cell, which is twice as large as the crystal's primitive cell and folds its bands.", "An atomic sphere holds only a third to three quarters of a 4d or 5d ion's spin.", "The remaining notes are on the crystal's structure and ground state.", "r²SCAN binds monovalent Cu in halides too weakly against divalent Cu and the metal, by 0.3 to 0.5 eV for each Cu atom in our tests against measurement. So it makes the real CuCl, CuBr and CuI unstable, and halides with less Cu too stable.", "r²SCAN+U+rVV10 can choose the wrong magnetic order, or give one to a crystal that really has none."], "caution": "The crystal's structure or ground state is in some doubt; see the notes after the results.", "structure": {"cell": {"a": 6.898, "b": 11.205, "c": 7.63, "beta": 93.26}, "sites": [["Rb", "2a", 0, 0, 0], ["Cu", "2b", 0, 0.6882, 0.5], ["Mo", "2b", 0, 0.3505, 0.5], ["Br", "4c", 0.1341, 0.5299, 0.6949], ["Br", "4c", 0.1724, 0.2035, 0.719], ["Br", "4c", 0.1826, 0.8412, 0.6732]], "relaxed_in": "r²SCAN+U+rVV10 (U = 2.7 eV on Mo)", "starting_structure": "a calculated one from the Alexandria database"}, "values": {"band_gap_eV": 1.49, "gap_type": "direct", "least_direct_gap_eV": 1.49, "sizes_of_the_largest_moments_within_atomic_spheres_μB": {"Mo": 2.19, "Cu": 0.58}}, "ground_state": {"method": "r²SCAN+U+rVV10", "program": "dft", "energy_above_hull_meV_per_atom": 58, "band_gap_eV": 0.72, "magnetic_order": "antiferromagnetic", "kind_of_order_is_decided_in_this_method": false}, "notes_on_the_results": {"notes": ["The remaining notes are on the crystal's structure and ground state.", "The crystal's relaxation began in space group P312 with 9 atoms in the primitive cell, and didn't keep that symmetry.", "The magnetic order is undecided, since the states that were compared may fill their orbitals differently.", "The gap in r²SCAN+U+rVV10 may be too narrow, but a U on Mo or W can also open a gap in a crystal that is really a metal."]}, "run_times": {"this_property": ["HSE06 single point with band energies (18 atoms, 12 k-points, bands at 4 k-points, spin-polarised): 2.2 min on 16 vCPUs (Intel Xeon)."]}}